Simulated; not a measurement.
{"property": "adsorption energy", "adsorbate": "H2O2", "adsorbate_name": "hydrogen peroxide", "adsorbate_formula": "H2O2", "surface": "bare NiAl(110)", "series": ["Adsorption of oxidants on bare NiAl(110), changing the oxidant", "Adsorption of H2O2 on bare silicides and aluminides, changing the compound"], "definition": "The energy of the slab with one adsorbate, less those of the relaxed clean slab and the free adsorbate, so that a negative one means binding. It has no zero-point, thermal or spin–orbit term.", "method": "Plane-wave PAW DFT, with a dipole correction and Gaussian smearing of 0.2 eV, extrapolated to none. r²SCAN+rVV10 relaxed the slabs at a cutoff of 570 eV with a shifted 2×2 mesh, and their energies are single points with a Γ-centred 3×3 mesh. rev-vdW-DF2, vdW-DF2 and RPBE each relaxed the lowest structure and its references again, with no search of its own (so a looser form may be lower in it) and with the slab scaled to its own lattice, at 510 eV (570 for vdW-DF2). The free adsorbate is in a box, at Γ with 0.01 eV of smearing. The DFT code's cutoffs are the middle of a smooth edge, and its single points have its search for lower electronic states. The slab's runs have no spin.", "slab": "The slab was cut from the bulk crystal, with 4 atomic layers. The lowest 2 are held at the bulk's places. Its cell has 32 Ni and 32 Al, and one adsorbate on one side, which is 1.08 per nm².", "search": "The learned potential PET-MAD with D3 and another learned potential proposed poses from 208 starts and 48 further moves. DFT took a few steps in 13 trials, and went on to relax 7. The search was for the whole molecule, and didn't look for its reactions, whose products may lie much lower. Starts were put in contact, so a barrier may lie between the gas and a structure here.", "known_errors": "Against 16 measured energies of NH₃ and small organic molecules on Cu, Ag, Au and Pt, r²SCAN+rVV10 failed our check. It missed them by 0.22 eV on average (31% of their mean), always binding too strongly, and changes between like cases by 0.22 eV (42%). The other methods' errors in the energies were 11% in rev-vdW-DF2, 34% in vdW-DF2 and 55% in RPBE (4 cases). Against the RPA on its own structures, on Cu, Ru, Mo and TiN, r²SCAN+rVV10 bound molecules more strongly by 0.42 eV on average (44%, in 38 cases), and atoms and radicals by 0.45 eV (12%, in 17). rev-vdW-DF2 did so by 21% and 13%. In 70 random cases, two searches that were at least as thorough as this one differed by over 0.05 eV in five (by up to 1.2 eV, or about 50%), and in a sixth only one of them found a minimum with the molecule whole. So a lower structure is missed in a few per cent or more. In 25 cases, 1.3 to 2 times the area moved the energy by 0.02 eV on average (1%), and 0.19 at most. On ten metallic faces two more held layers moved CO's and O's energies by 0.06 eV on average (2%), and by 0.13 at most.", "adsorption_energy_eV": {"r²SCAN+rVV10": -0.76, "rev-vdW-DF2": -0.7, "vdW-DF2": null, "RPBE": null}, "why_null": {"vdW-DF2": "It didn't keep this form in that functional. It is split into OH (bonded to the surface's Al and Ni) and OH (bonded to the surface's Al). Within the adsorbate 1 O–O bond opened. Within the slab 4 Al–Ni and 1 Al–Al bonds opened.", "RPBE": "It didn't keep this form in that functional. It is split into OH (bonded to the surface's Al and Ni) and OH (bonded to the surface's Al). Within the adsorbate 1 O–O bond opened. Within the slab 4 Al–Ni and 1 Al–Al bonds opened."}, "agreement": "The 2 functionals agree on the sign. They span 0.06 eV, or 8% of r²SCAN+rVV10's value.", "lower_product_from_another_start": {"about": "So in r²SCAN+rVV10 the whole adsorbate is at best metastable. The barrier to this wasn't calculated and may be high, and other products may lie lower.", "binding": "It is split into 2 × OH (bonded to the surface's Al and Ni). Within the adsorbate 1 O–O bond opened.", "energy_from_the_same_zero_eV": {"r²SCAN+rVV10": -5.37, "rev-vdW-DF2": -5.02, "vdW-DF2": -5.06, "RPBE": -4.24}}, "log10_of_the_desorption_rate_per_s": {"about": "Only an estimate, which takes the binding energy for the barrier. Its prefactor of 1e15 per second is assumed, and could be off by two or three powers of ten. Each 0.1 eV of error in the energy is about another, and r²SCAN+rVV10 mostly binds too strongly, so the true rate is probably higher, and may lie outside the range. A reaction may come first.", "150 °C": {"r²SCAN+rVV10": 6, "range_over_the_functionals": [6, 7]}, "300 °C": {"r²SCAN+rVV10": 8, "range_over_the_functionals": [8, 9]}}, "in_r²SCAN+rVV10": {"geometry": {"about": "A bond here is a distance within 0.4 Å of the sum of two covalent radii, or 0.3 Å with H.", "binding": "1 of its O is bonded to 1 Al of the surface.", "bonds_to_the_surface": {"adsorbate O (which had bonds to 1 H and 1 O) to surface Al": {"ang": [2.02], "bond_index_ICOBI": [0.32]}}, "height_of_its_lowest_O_over_the_outermost_Al_and_Ni_ang": 2.21, "its_most_changed_bonds_free_and_adsorbed_ang": {"O–O": [[1.451, 1.477]], "O–H": [[0.966, 0.988], [0.965, 0.978]]}, "angles_free_and_adsorbed_deg": {"at its bonded O": [[100.2], [102.8]]}, "largest_move_in_the_slab_but_for_H_ang": {"Al": 0.11}, "shortest_distance_to_its_periodic_images_ang": 7.82}, "parts_of_the_energy_eV": {"straining_the_slab": 0.04, "straining_the_adsorbate": 0.04, "joining_the_two_in_those_shapes": -0.84}, "rVV10's_term_within_the_whole_eV": -0.16, "bader_charges_e": {"net_on_the_adsorbate's_atoms": -0.19, "at_its_closest_bonds_before_and_after": {"adsorbate O (which had bonds to 1 H and 1 O)": [-0.57, -0.8], "surface Al": [1.51, 1.83]}}, "dipole_of_the_free_adsorbate_debye": 1.75, "work_function_clean_and_covered_eV": [4.87, 4.8], "vibrations": {"about": "Harmonic and unscaled. The slab is fixed but for atoms bonded to the adsorbate (unless 6.5 or more times as heavy as their partner), so some modes are partly the slab's. The zero-point change is with all of it fixed. The adsorbed list has only modes with over 12% of their kinetic energy on the adsorbate. Modes against the surface are rough, and those under 100 cm⁻¹ aren't listed.", "free_per_cm": [3758, 3757, 1439, 1333, 942, 377], "adsorbed_per_cm": [3555, 3311, 1440, 1229, 734, 580, 354, 291, 279, 224, 131, 110], "change_of_zero_point_energy_on_adsorption_eV": 0.01}, "other_relaxed_structures": [{"binding": "1 of its O is bonded to 1 Ni of the surface.", "closest_bonds": ["adsorbate O (which had bonds to 1 H and 1 O) to surface Ni, 2.27 Å"], "energy_from_the_same_zero_eV": -0.39}], "structure": {"about": "In Å, from the slab's nearest atom, with z along the outward normal.", "cell_ang": [[11.43, 0.0, 0.0], [-5.715, 8.082, 0.0], [0.0, 0.0, 23.0]], "adsorbate": ["O 0.05 -0.21 2.01", "O 0.64 0.89 2.79", "H 0.65 -0.96 2.19", "H 0.97 1.46 2.05"], "nearest_atoms_of_the_slab": ["Al 0.00 0.00 0.00", "Ni 1.44 2.02 -0.32", "Ni 1.45 -2.03 -0.32", "Al 2.88 0.00 -0.13", "Ni -1.43 -2.03 -0.32", "Ni -1.42 2.02 -0.32", "Al 0.01 4.03 -0.11", "Al -2.86 0.00 -0.12", "Al 2.86 4.03 -0.11", "Al 0.01 -4.04 -0.11"]}}, "as_the_other_functionals_relaxed_it": {"rev-vdW-DF2": {"lattice_longer_by_percent": 0.8, "bond_from_its_O_to_Al_ang": 2.0}}, "orbital_levels_from_the_vacuum_eV": {"about": "An empty level within 1.2 eV of the vacuum is left out.", "r²SCAN+rVV10": {"free_adsorbate": {"highest_filled": -6.84}}}, "runs_below": "They are those on the slab with its adsorbate, and any that ran out of memory. The references' had like inputs, and are left out with their warnings. The first steps were stopped after six on purpose, which the DFT code can call a failure.", "run_times": ["relaxations with a learned potential, and not DFT (68 atoms): 27 s on one shared H100.", "search for poses with the learned potential PET-MAD-S 1.6.0 and D3 (68 atoms): 684 s on 16 vCPUs (AMD EPYC).", "r²SCAN+rVV10 first steps from several poses in the DFT code, 4 runs (68 atoms): 125 to 407 s each on 8 vCPUs (AMD EPYC, Intel Xeon).", "r²SCAN+rVV10 relaxation, 4 runs (68 atoms): 37 to 373 s each on 8 vCPUs (AMD EPYC).", "r²SCAN+rVV10 forces at displaced structures, for vibrations, in the DFT code (68 atoms): 729 s on 8 vCPUs (AMD EPYC).", "r²SCAN+rVV10 single point, 3 runs (68 atoms): 348 to 656 s each on 8 vCPUs (AMD EPYC, Intel Xeon).", "rev-vdW-DF2 relaxation, 2 runs (68 atoms): 85 to 92 s each on 8 vCPUs (Intel Xeon).", "rev-vdW-DF2 single point, 2 runs (68 atoms): 92 to 118 s each on 8 vCPUs (Intel Xeon).", "vdW-DF2 relaxation, 2 runs (68 atoms): 154 to 759 s each on 8 vCPUs (AMD EPYC).", "vdW-DF2 single point, 2 runs (68 atoms): 48 to 95 s each on 8 vCPUs (AMD EPYC, Intel Xeon).", "RPBE relaxation, 2 runs (68 atoms): 107 to 1,038 s each on 8 vCPUs (AMD EPYC, Intel Xeon).", "RPBE single point, 2 runs (68 atoms): 34 to 44 s each on 8 vCPUs (AMD EPYC, Intel Xeon)."]}